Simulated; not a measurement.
{"formula": "KCuRhF6", "space_group": "Imma", "property": "a calculation that gave no result", "of": {"calculation": "magnetocrystalline anisotropy", "settings": {"functional": "r2SCAN", "self-consistent": false}}, "method": {"name": "magnetocrystalline anisotropy, for the crystal as relaxed in r²SCAN+U (U = 3 eV on Cu)", "program": "dft"}, "notes": ["The remaining notes are on the crystal's structure and ground state.", "In our tests on five chlorides and bromides, the gap in r²SCAN with a U was up to 1.5 eV too narrow. We have tested no fluoride, whose gap may be several eV too narrow.", "r²SCAN+U can choose the wrong magnetic order, or give one to a crystal that really has none.", "Where Cu is beyond divalent, the gap and the moments can be false: r²SCAN with a U gave both to LaCuO₃, whose films are paramagnetic metals (Wang et al., arXiv:2504.07369, 2025)."], "structure": {"cell": {"a": 6.983, "b": 7.27, "c": 10.776}, "sites": [["K", "4e", 0, 0.25, 0.5682], ["Cu", "4c", 0.25, 0.25, 0.25], ["Rh", "4a", 0, 0, 0], ["F", "4e", 0, 0.25, 0.3097], ["F", "4e", 0, 0.25, 0.9257], ["F", "16j", 0.213, 0.0473, 0.1164]], "relaxed_in": "r²SCAN+U (U = 3 eV on Cu)", "starting_structure": "a calculated one from the Alexandria database"}, "ground_state": {"method": "r²SCAN+U", "program": "dft", "energy_above_hull_meV_per_atom": 16, "magnetic_order": "antiferromagnetic"}, "notes_on_the_results": {"notes": ["The anisotropy is not settled, since the spins' response to spin–orbit coupling could not be solved in second variation. Self-consistent runs, which don't need that response, weren't made."]}, "run_times": {"this_calculation": ["r²SCAN single point with force-theorem magnetic anisotropy, stopped by an error (18 atoms, 48 k-points, spin-polarised): 38 s on 16 vCPUs (Intel Xeon).", "r²SCAN single point (18 atoms, 48 k-points, spin-polarised): 1.7 min on 4 vCPUs (Intel Xeon).", "r²SCAN single point (18 atoms, 4×4×4 k-mesh, spin-polarised): 32 s on 16 vCPUs (Intel Xeon).", "pymatgen, Ewald sums of magnetic dipoles: 1 s on 4 vCPUs (AMD EPYC).", "Together these used 26 vCPU-minutes."]}}